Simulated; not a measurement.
{"formula": "LuUO4", "space_group": "R-3m", "property": "electric field gradients and quadrupole couplings", "method": {"name": "r²SCAN+U (U = 1 eV on uranium)", "program": "dft", "known_error": "In our tests on 74 crystals, none a known magnet or with a U, 83 quadrupole couplings lay typically 10% from the measured ones, but small ones can be far off, and in four salts with nearly degenerate d orbitals Fe's Mössbauer splittings were mostly 1.6 to 3 times too large."}, "notes": ["The gradients are for atoms at rest. Vzz is the tensor's principal value of largest size. A coupling is the size of eQVzz/h, for the isotope's tabulated quadrupole moment Q (Stone, IAEA, INDC(NDS)-0833, 2021). A site's number counts its element's sites in the structure's order.", "Spin–orbit coupling is left out, which can move the gradients at and beside Lu and U. In our tests it moved some heavy elements' by next to nothing, and Bi's in Bi₂Se₃ by over half.", "The gradients are those of the magnetic state, whose order, uneven filling of the orbitals or slight distortion can give a site a gradient or an asymmetry that the structure's symmetry forbids. Where it makes a site's atoms differ, the largest is given. An NQR line leaves out the hyperfine field of that order, which would split it.", "The remaining notes are on the crystal's structure and ground state.", "The ground state's moments on uranium are the spins alone, without the orbital moments that spin–orbit coupling brings. The real moments on uranium, and their order, may be quite different, or they may vanish.", "In our tests on UO₂, CeO₂ and CeF₃, the gap in r²SCAN+U was about 1 to 3 eV too narrow (against the measured gaps in Chen and Kaltsoyannis, J. Phys. Chem. C 126, 11426, 2022; Lukens et al., Chemical Science, 2023; and Itoh et al., Journal of Luminescence, 2009).", "With spin–orbit coupling a gap in r²SCAN+U is usually too narrow, so it needn't be nearer the real one than the gap without.", "r²SCAN+U can choose the wrong magnetic order, or give one to a crystal that really has none."], "caution": "The crystal's structure or ground state is in some doubt; see the notes after the results.", "values": {"sites": {"Lu": {"Vzz_1e21_V_per_m2": -7.71, "asymmetry": 0.55, "isotope": "175Lu", "quadrupole_coupling_size_MHz": 650, "highest_NQR_line_MHz": 135}, "U": {"Vzz_1e21_V_per_m2": null}, "O1": {"Vzz_1e21_V_per_m2": 0.92, "asymmetry": 0.07, "Vzz_axis": "towards a neighbouring U", "isotope": "17O", "quadrupole_coupling_size_MHz": 0.57, "highest_NQR_line_MHz": 0.171}, "O2": {"Vzz_1e21_V_per_m2": 0.78, "asymmetry": 0.59, "Vzz_axis": "along c (towards a neighbouring U)", "isotope": "17O", "quadrupole_coupling_size_MHz": 0.483, "highest_NQR_line_MHz": 0.137}}}, "structure": {"cell": {"a": 3.846, "c": 17.599}, "sites": [["Lu", "3a", 0, 0, 0], ["U", "3b", 0, 0, 0.5], ["O", "6c", 0, 0, 0.13], ["O", "6c", 0, 0, 0.379]], "relaxed_in": "r²SCAN+U (U = 1 eV on uranium)", "starting_structure": "a calculated one from the Alexandria database"}, "ground_state": {"method": "r²SCAN+U", "program": "dft", "energy_above_hull_meV_per_atom": 33, "magnetic_order": "antiferromagnetic"}, "notes_on_the_results": {"notes": ["In 10²¹ V/m², Vzz comes out as −16.5 (asymmetry 0.66) at U. That isn't given as a value, since the f shell may be partly filled, and this calculation can't be relied on for which of its orbitals are filled.", "By Löwdin's projections, O1's p orbital along the axis of Vzz holds 1.58 electrons, and the two across it 1.63 each on average; O2's p orbital along the axis of Vzz holds 1.58 electrons, and the two across it 1.65 each on average. These counts move charge from anions to cations, so they compare only between sites with like neighbours, and to about 0.03 electron. In our tests an imbalance of under 0.2 electron followed the gradient poorly.", "The remaining notes are on the crystal's structure and ground state.", "The crystal lies 33 meV per atom above another structure of this formula, one from our own calculations in space group I4/mcm.", "An order of the f orbitals strains the crystal by up to 1.7% and shifts atoms by up to 0.01 Å, which is averaged out in the structure that is given.", "The electrons with a U may settle in several states, and this is the lowest that a search found in this cell. An order of f orbitals can distort a crystal far more here than it really does."]}, "run_times": {"this_property": ["r²SCAN+U single point with electric field gradients (12 atoms, 270 k-points, spin-polarised): 46 s on 16 vCPUs (Intel Xeon).", "r²SCAN+U single point (12 atoms, 270 k-points, spin-polarised): 38 s on 16 vCPUs (AMD EPYC).", "Together these used 22 vCPU-minutes."]}}